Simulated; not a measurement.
{"formula": "Tl2BeF4", "space_group": "Pnma", "property": "dielectric response", "method": {"name": "r²SCAN perturbation theory, at 0 K", "program": "dft", "known_error": "In our tests against measurements, in r²SCAN, electronic permittivities of main-group and closed-shell compounds were typically 4% too high (65 crystals), and static ones from 20 to 40 were 16% off (20, mostly measured at room temperature)."}, "notes": ["The indices and the reflectance, at normal incidence, hold well below the gap and above the vibrations, and the polarisability is by Clausius and Mossotti's relation. A single permittivity is a mean over directions, and the single index and the reflectance follow from the mean electronic permittivity. The principal indices are listed lowest first, and the birefringence is their spread.", "Tensors have x along a and y in the plane of a and b, and a Born tensor is that of the atom at its site's listed position, with a row for each direction of the field. An element's sites are numbered in the structure's order.", "The listed frequencies are harmonic, at Γ and transverse, with each degenerate set given once. Stability away from Γ wasn't calculated.", "The values leave out spin–orbit coupling.", "The remaining notes are on the crystal's structure and ground state.", "Without spin–orbit coupling, the gap in r²SCAN of a halide of Tl or Pb is typically about 10% too narrow.", "With spin–orbit coupling a gap in r²SCAN is usually too narrow, so it needn't be nearer the real one than the gap without."], "values": {"static_permittivity": 23.6, "electronic_permittivity": 3.07, "ionic_permittivity": 20.5, "refractive_index": 1.75, "principal_refractive_indices": [1.747, 1.751, 1.755], "birefringence": 0.008, "reflectance_below_the_gap": 0.075, "electronic_polarisability_Å3_per_formula_unit": 11.1, "static_permittivity_tensor": [[20.6, 0, 0], [0, 24.8, 0], [0, 0, 25.4]], "electronic_permittivity_tensor": [[3.07, 0, 0], [0, 3.08, 0], [0, 0, 3.05]], "born_charges_e": [{"site": "Tl1", "mean": 1.78, "tensor": [[1.96, 0, 0.01], [0, 1.62, 0], [-0.03, 0, 1.76]]}, {"site": "Tl2", "mean": 1.79, "tensor": [[1.76, 0, 0.01], [0, 1.91, 0], [0, 0, 1.71]]}, {"site": "Be", "mean": 1.97, "tensor": [[1.93, 0, 0], [0, 2.03, 0], [0.04, 0, 1.95]]}, {"site": "F1", "mean": -1.41, "tensor": [[-1.28, 0, 0.03], [0, -1.4, 0], [-0.01, 0, -1.55]]}, {"site": "F2", "mean": -1.34, "tensor": [[-1.6, 0, 0.05], [0, -1.19, 0], [0.03, 0, -1.23]]}, {"site": "F3", "mean": -1.4, "tensor": [[-1.39, -0.06, 0.06], [-0.03, -1.49, 0.18], [0.04, 0.17, -1.32]]}], "infrared_active_frequencies_cm-1": [25, 32, 45, 47, 48, 55, 55, 70, 73, 73, 77, 81, 84, 93, 110, 146, 230, 238, 259, 355, 358, 361, 362, 364, 542, 543, 768, 788, 808, 813, 814], "permittivity_that_each_adds": [0.6, 0.48, 2.48, 0.09, 1.21, 1.66, 0.21, 2.44, 3.87, 1.24, 4.38, 0.24, 0.33, 0.48, 0.27, 0.03, 0.0, 0.0, 0.0, 0.01, 0.01, 0.01, 0.02, 0.02, 0.0, 0.0, 0.15, 0.15, 0.09, 0.04, 0.0], "other_optical_frequencies_cm-1": [23, 28, 28, 29, 31, 34, 37, 40, 41, 42, 42, 46, 59, 59, 60, 62, 63, 69, 71, 76, 77, 82, 83, 88, 95, 97, 101, 103, 128, 226, 228, 232, 234, 238, 350, 354, 358, 358, 365, 369, 378, 543, 545, 766, 768, 786, 792, 793, 817, 835], "highest_polar_longitudinal_frequency_cm-1": 864}, "structure": {"cell": {"a": 7.705, "b": 5.772, "c": 10.292}, "sites": [["Tl", "4c", 0.0154, 0.25, 0.1895], ["Tl", "4c", 0.3345, 0.25, 0.9085], ["Be", "4c", 0.2576, 0.25, 0.5794], ["F", "4c", 0.2009, 0.25, 0.4335], ["F", "4c", 0.4571, 0.25, 0.5927], ["F", "8d", 0.1789, 0.0295, 0.6429]], "relaxed_in": "r²SCAN", "starting_structure": "a measured one from the Crystallography Open Database"}, "ground_state": {"method": "r²SCAN", "program": "dft", "energy_above_hull_meV_per_atom": 0, "magnetic_order": "none"}, "notes_on_the_results": {"notes": ["Of the 20.5 that the ions add to the mean permittivity, 4.38 comes from the vibration at 77 cm⁻¹ (kinetic energy 79% F and 16% Tl), 3.87 from that at 73 cm⁻¹ (85% F and 11% Tl) and 2.48 from that at 45 cm⁻¹ (82% Tl and 17% F). The lowest vibration that adds 0.1 or more is at 25 cm⁻¹ (91% Tl), and adds 0.60. The polar vibrations' mean frequency, weighted by what each adds and taken over inverse squares, is 58 cm⁻¹.", "The lowest optical vibration's kinetic energy is 77% Tl and 22% F, and the highest one's 83% Be and 17% F.", "The structure's symmetry forbids piezoelectricity."]}, "run_times": {"this_property": ["r²SCAN DFPT Γ-point phonons, permittivity and Born charges with their ground state (28 atoms, 24 k-points, further k-points of its own for the field's response): 56 s on 16 vCPUs (AMD EPYC)."]}}